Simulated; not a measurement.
{"material": "amorphous B₅₀Si₅₀ oxide", "family": "silicate glasses and oxynitrides", "design": {"base": "Si", "second": "B", "second_percent": 50, "third": null, "third_percent": 0, "fourth": null, "fourth_percent": 0, "nitrogen": 0}, "nominal_atomic_percent": {"B": 18.18, "O": 63.64, "Si": 18.18}, "method": "One cell of this glass, which learned potentials quenched from the melt and DFT then relaxed. One cell's values scatter about the glass's. Springs kept the hot anions from pairing. So fast a quench leaves more disorder than a real glass has, and the composition may really crystallise or unmix. VASP then calculated the cells in r²SCAN+rVV10 at one k-point, without spin. A cell counts as relaxed if no force is over 0.15 eV/Å. A learned potential proposes how the ions follow a strain or a field, and directions in which it slides are pinned. That can leave one cell's modulus a fifth too high. The moduli are Voigt's averages, an upper bound. Neighbours are counted within 1.32 times the cation's usual distance to its three nearest anions, and their means are over the cations. The mean bond length averages each kind of bond's median. The formation energy is from the elements' crystals and molecules, whose runs had their own cutoff and k-meshes, with no correction. The electrons' responses are plain r²SCAN's. The spectrum is of independent electrons on a finer mesh, with the empty bands raised by HSE06's shift. Tauc's line is fitted where α is 30,000 to 200,000 per cm, and no gap is given where it ends well below the cells' lowest transitions. The index is at 633 nm, from ε∞ in a finite field, with that spectrum's dispersion.", "check_against_measurements": {"summary": "Against measurements on dense films and bulk glasses of oxides and oxynitrides, this method's mean error, and its root-mean-square error in a change, were: density 1% low and 5% (45 cases); Young's modulus 18% low and 21% (29 cases); index 1% high and 3% (34 cases); dielectric constant κ 3% low and 37% (76 cases); Tauc gap 13% low and 23% (31 cases, and 1 with no value). Over amorphous materials of all sorts, they were 1% high and 2% for 50 bond lengths, and 1% high and 13% for 53 coordination numbers. No formation energy or thermal conductivity was compared.", "properties": {"density": {"bar": "met", "least_change_taken_as_resolved": "12%"}, "Young's modulus": {"bar": "missed, with an error in a change of 21% (23% among films), against a bar of 11% and 64% for predicting no change", "least_change_taken_as_resolved": "26%"}, "refractive index": {"bar": "missed, with an error in a change of 4.1% among films, against a bar of 3.5% and 19% for predicting no change", "least_change_taken_as_resolved": "7%"}, "dielectric constant κ": {"bar": "missed, with an error in a change of 37% (45% among films), against a bar of 15% and 90% for predicting no change", "least_change_taken_as_resolved": "57%"}, "Tauc gap": {"bar": "missed, with an error in a change of 23%, against a bar of 9% and 39% for predicting no change", "least_change_taken_as_resolved": "26%"}, "mean bond length": {"bar": "missed, with an error in a change of 2.7% among films, against a bar of 2% and 22% for predicting no change", "least_change_taken_as_resolved": "4%"}, "mean coordination number": {"bar": "missed, with an error in a change of 13% (15% among films), against a bar of 10% and 69% for predicting no change", "least_change_taken_as_resolved": "17%"}}}, "atoms_in_the_cell": {"B": 18, "O": 63, "Si": 18}, "density_g_per_cm3": 2.008, "youngs_modulus_gpa": 25.015, "mean_coordination": 3.5, "mean_bond_length_angstrom": 1.514, "formation_energy_ev_per_atom": -2.717, "bulk_modulus_gpa": 16.625, "shear_modulus_gpa": 10.012, "failures": [], "structure_from_the_learned_potential": {"cubic_cell_side_angstrom": 11.209, "positions_angstrom": {"B": [[0.317, 5.434, 0.79], [2.091, 4.202, 7.934], [8.314, 9.137, 2.418], [8.652, 8.629, 0.175], [7.997, 0.362, 2.307], [4.217, 5.852, 9.466], [3.188, 9.856, 1.18], [10.922, 4.741, 8.023], [9.651, 1.08, 9.698], [5.667, 2.708, 6.625], [3.127, 3.696, 10.03], [8.331, 5.327, 4.393], [7.465, 4.025, 0.788], [0.72, 0.385, 9.515], [6.526, 5.058, 2.795], [2.738, 5.618, 1.127], [1.007, 8.948, 2.412], [0.179, 7.512, 6.227]], "O": [[0.697, 10.658, 6.014], [10.016, 5.679, 8.402], [2.681, 2.901, 11.02], [6.69, 4.951, 1.445], [3.704, 7.103, 9.645], [0.828, 6.36, 5.979], [0.684, 8.348, 7.183], [4.474, 2.01, 6.419], [7.589, 9.158, 10.726], [7.319, 10.055, 8.276], [1.921, 9.652, 1.681], [10.974, 0.332, 3.719], [2.883, 3.42, 8.713], [2.469, 4.435, 6.655], [11.08, 4.736, 1.863], [9.906, 2.135, 5.343], [10.013, 2.63, 2.887], [7.521, 5.248, 9.389], [3.242, 6.885, 1.019], [10.583, 3.748, 7.157], [3.202, 4.717, 2.016], [2.29, 1.486, 1.884], [7.537, 4.578, 3.587], [5.351, 5.529, 3.343], [6.117, 3.298, 7.774], [5.071, 5.642, 8.426], [8.017, 1.271, 1.291], [1.608, 5.371, 0.386], [7.466, 5.566, 7.073], [3.983, 10.731, 1.847], [8.492, 7.699, 8.355], [3.616, 9.218, 0.058], [8.51, 8.173, 1.469], [8.385, 0.719, 3.569], [6.746, 3.115, 0.031], [8.82, 2.102, 10.047], [3.876, 3.519, 4.237], [7.685, 10.284, 2.008], [0.842, 9.182, 3.75], [10.231, 7.793, 5.563], [6.244, 2.843, 5.354], [9.903, 8.624, 10.812], [2.762, 5.759, 4.361], [8.841, 9.03, 3.656], [4.59, 1.223, 3.618], [7.861, 8.75, 6.034], [9.372, 4.786, 5.065], [0.982, 4.796, 8.517], [0.098, 2.491, 0.628], [9.794, 9.892, 7.454], [3.866, 4.824, 10.329], [2.381, 0.077, 4.079], [1.346, 8.028, 10.583], [0.194, 8.067, 1.772], [0.923, 10.545, 8.663], [8.832, 3.883, 0.899], [8.103, 6.671, 4.401], [1.494, 0.58, 10.639], [0.643, 4.016, 4.859], [9.19, 11.011, 9.872], [6.718, 0.509, 10.314], [10.681, 6.243, 0.093], [10.916, 1.296, 9.266]], "Si": [[2.929, 7.793, 10.893], [11.164, 7.786, 0.17], [10.254, 3.393, 1.524], [10.408, 3.664, 5.555], [0.2, 9.892, 7.356], [9.802, 1.419, 3.904], [8.466, 6.092, 8.303], [8.78, 8.029, 4.909], [4.761, 2.31, 4.796], [1.69, 5.139, 5.414], [3.853, 4.932, 3.475], [7.641, 10.48, 9.8], [0.928, 10.67, 4.423], [6.452, 4.84, 8.169], [8.383, 9.09, 7.517], [1.61, 1.876, 0.451], [7.541, 1.732, 11.008], [3.281, 0.606, 2.842]]}}, "structure_relaxed_by_dft": {"cubic_cell_side_angstrom": 11.22, "positions_angstrom": {"B": [[0.315, 5.433, 0.784], [2.099, 4.205, 7.947], [8.342, 9.132, 2.413], [8.649, 8.623, 0.171], [8.014, 0.363, 2.307], [4.228, 5.852, 9.492], [3.188, 9.876, 1.165], [10.938, 4.75, 8.033], [9.657, 1.085, 9.726], [5.69, 2.707, 6.629], [3.137, 3.696, 10.056], [8.342, 5.327, 4.397], [7.469, 4.042, 0.788], [0.718, 0.379, 9.534], [6.53, 5.078, 2.794], [2.741, 5.624, 1.123], [1.005, 8.948, 2.408], [0.18, 7.51, 6.239]], "O": [[0.693, 10.661, 6.015], [10.028, 5.694, 8.396], [2.678, 2.896, 11.036], [6.688, 4.97, 1.442], [3.694, 7.098, 9.652], [0.813, 6.348, 5.99], [0.691, 8.35, 7.191], [4.477, 2.026, 6.425], [7.586, 9.162, 10.734], [7.342, 10.077, 8.287], [1.935, 9.646, 1.693], [10.982, 0.328, 3.716], [2.897, 3.437, 8.732], [2.47, 4.443, 6.664], [11.089, 4.745, 1.867], [9.925, 2.135, 5.344], [10.023, 2.626, 2.879], [7.543, 5.248, 9.403], [3.23, 6.901, 1.015], [10.598, 3.763, 7.157], [3.211, 4.731, 2.022], [2.262, 1.498, 1.899], [7.541, 4.591, 3.585], [5.357, 5.551, 3.351], [6.149, 3.306, 7.768], [5.089, 5.63, 8.458], [8.01, 1.285, 1.3], [1.608, 5.369, 0.385], [7.476, 5.585, 7.082], [3.971, 10.776, 1.82], [8.499, 7.712, 8.367], [3.613, 9.234, 0.044], [8.514, 8.157, 1.467], [8.395, 0.721, 3.575], [6.748, 3.127, 0.03], [8.823, 2.111, 10.065], [3.906, 3.538, 4.242], [7.734, 10.291, 1.991], [0.834, 9.186, 3.749], [10.246, 7.804, 5.57], [6.269, 2.813, 5.348], [9.903, 8.62, 10.818], [2.765, 5.767, 4.372], [8.863, 9.028, 3.656], [4.58, 1.228, 3.625], [7.884, 8.765, 6.04], [9.382, 4.776, 5.066], [0.985, 4.791, 8.533], [0.087, 2.505, 0.619], [9.816, 9.9, 7.473], [3.872, 4.828, 10.365], [2.376, 0.073, 4.078], [1.339, 8.037, 10.582], [0.192, 8.07, 1.76], [0.929, 10.557, 8.673], [8.834, 3.901, 0.91], [8.115, 6.674, 4.422], [1.479, 0.576, 10.669], [0.651, 4.012, 4.854], [9.191, 11.026, 9.923], [6.716, 0.515, 10.325], [10.689, 6.239, 0.077], [10.921, 1.289, 9.283]], "Si": [[2.924, 7.807, 10.893], [11.169, 7.783, 0.157], [10.258, 3.404, 1.524], [10.426, 3.665, 5.556], [0.212, 9.898, 7.367], [9.814, 1.421, 3.904], [8.479, 6.105, 8.316], [8.799, 8.035, 4.914], [4.768, 2.313, 4.803], [1.69, 5.142, 5.419], [3.86, 4.951, 3.481], [7.642, 10.492, 9.819], [0.924, 10.674, 4.423], [6.473, 4.845, 8.18], [8.399, 9.105, 7.526], [1.599, 1.883, 0.456], [7.539, 1.739, 11.025], [3.27, 0.619, 2.842]]}}, "run_times": ["melt and quench on the learned potential PET-MAD-S 1.6, 6 runs (99 atoms): 2,762 to 7,239 s each on 4 vCPUs (AMD EPYC, Intel Xeon).", "r²SCAN+rVV10 relaxation in VASP, 6 runs (99 atoms): 215 to 716 s each on 16 vCPUs (AMD EPYC, Intel Xeon).", "r²SCAN response to a field in VASP, 4 runs (99 atoms): 740 to 1,401 s each on 16 vCPUs (AMD EPYC, Intel Xeon).", "r²SCAN response to a field in VASP (again, by damped steps, as the Born charges had missed their sum rule), 3 runs (99 atoms): 1,922 to 1,981 s each on 16 vCPUs (AMD EPYC).", "r²SCAN+rVV10 force constants in VASP, 4 runs (99 atoms): 458 to 884 s each on 16 vCPUs (AMD EPYC, Intel Xeon).", "r²SCAN+rVV10 elastic constants in VASP, 6 runs (99 atoms): 448 to 1,184 s each on 16 vCPUs (AMD EPYC, Intel Xeon).", "HSE06 levels in VASP, 4 runs (99 atoms): 83 to 124 s each on 16 vCPUs (AMD EPYC, Intel Xeon).", "r²SCAN optical spectrum in VASP, 4 runs (99 atoms): 341 to 618 s each on 16 vCPUs (AMD EPYC, Intel Xeon)."]}